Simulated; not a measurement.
{"formula": "Ta3VC2As2", "space_group": "P3m1", "property": "relaxed structure and formation energy", "method": {"name": "r²SCAN", "program": "dft", "known_error": "On compounds other than oxides and halides in our tests, it missed measured formation enthalpies by 0.06 eV per atom and volumes by 1.6% on average. Its competing phases and elements may have used any of our builds. Put on one zero, their energies agreed within 0.13 meV per atom in nine of ten, but about one magnetic run in fifty ended in another state."}, "notes": ["A learned potential took the relaxation's first steps, and DFT finished it. No distortion of lower symmetry was looked for, except any that an order of spins or orbitals brings, so the crystal may be unstable against one.", "The values with spin–orbit coupling rest on a further run, with no atom moved. All the others leave it out.", "The hull is built from a list of measured and predicted phases of these elements, in the same method. Most of those were relaxed by a learned potential and then loosely by DFT, which in a few left the potential's cell as it was.", "In our tests the cohesive energies of 22 transition metals missed by 0.4 eV per atom on average, and a compound carries its elements' errors in proportion.", "The states at the Fermi level are averaged over about 0.1 eV.", "A label such as Ta1 counts that element's sites, in the structure's order.", "The formation energy is relative to bcc Ta, bcc V, graphite and black As (not its usual form).", "Our list of phases has no other structure of this formula, so none was compared."], "structure": {"cell": {"a": 3.29, "c": 11.624}, "sites": [["Ta", "1a", 0, 0, 0], ["Ta", "1a", 0, 0, 0.3194], ["Ta", "1b", "1/3", "2/3", 0.514], ["V", "1b", "1/3", "2/3", 0.8212], ["C", "1c", "2/3", "1/3", 0.4166], ["C", "1c", "2/3", "1/3", 0.9041], ["As", "1a", 0, 0, 0.6734], ["As", "1b", "1/3", "2/3", 0.1602]], "relaxed_in": "r²SCAN", "before_relaxation": {"source": "a calculated one from the Open Quantum Materials Database", "space_group": "P3m1", "cell": {"a": 3.288, "c": 11.778}, "sites": [["Ta", "1a", 0, 0, 0], ["Ta", "1a", 0, 0, 0.3197], ["Ta", "1b", "1/3", "2/3", 0.5143], ["V", "1b", "1/3", "2/3", 0.8218], ["C", "1c", "2/3", "1/3", 0.4171], ["C", "1c", "2/3", "1/3", 0.9038], ["As", "1a", 0, 0, 0.6749], ["As", "1b", "1/3", "2/3", 0.1602]]}}, "values": {"formation_energy_eV_per_atom": -0.647, "energy_above_hull_meV_per_atom": 25, "cohesive_energy_eV_per_atom": 6.84, "band_gap_eV": 0.0, "states_at_fermi_level_per_eV_per_atom": 0.37, "unenhanced_sommerfeld_coefficient_mJ_per_K2_per_mol_of_atoms": 0.86, "density_g_per_cm3": 11.7, "volume_Å3_per_atom": 13.62, "magnetic_order": "none", "formation_energy_with_spin_orbit_eV_per_atom": -0.643, "band_gap_with_spin_orbit_eV": 0.0, "states_at_fermi_level_with_spin_orbit_per_eV_per_atom": 0.37, "dimensions_of_bonding": 3, "is_polar": true, "nearest_neighbours_Å": {"V–C": 2.13, "Ta–C": 2.2, "V–As": 2.56, "Ta–As": 2.65}, "neighbours": {"Ta1": "3 C at 2.20 Å, 3 As at 2.66 Å, 3 V at 2.82 Å and 6 Ta at 3.29 Å [TaC₃As₃ octahedron, angles 76 to 97°]", "Ta2 and Ta3": "3 C at 2.21 Å, 3 As at 2.65 Å and 9 Ta at 2.95 to 3.29 Å [TaC₃As₃ octahedron, angles 77 to 96°]", "V": "3 C at 2.13 Å, 3 As at 2.56 Å, 3 Ta at 2.82 Å and 6 V at 3.29 Å [VC₃As₃ octahedron, angles 80 to 101°]", "C1": "6 Ta at 2.21 Å", "C2": "3 V at 2.13 Å and 3 Ta at 2.20 Å", "As1": "3 V at 2.56 Å and 3 Ta at 2.65 Å", "As2": "6 Ta (3 at 2.65 and 3 at 2.66 Å)"}, "lowest_mixture_of_other_formulas": [{"formula": "Ta6C5", "space_group": "P3_112", "share_of_atoms": 0.458, "formation_energy_eV_per_atom": -0.718, "structure_is_by_analogy": true}, {"formula": "VAs", "space_group": "Cmcm", "share_of_atoms": 0.25, "formation_energy_eV_per_atom": -0.658, "structure_is_from": "the Materials Project"}, {"formula": "Ta2CAs", "space_group": "P6_3/mmc", "share_of_atoms": 0.167, "formation_energy_eV_per_atom": -0.667, "structure_is_by_analogy": true}, {"formula": "TaAs2", "space_group": "C2/m", "share_of_atoms": 0.125, "formation_energy_eV_per_atom": -0.537, "structure_is_from": "the Materials Project"}], "energy_above_that_mixture_meV_per_atom": 25}, "notes_on_the_results": {"notes": ["Through its 3 C and 3 As, Ta1 shares a face with 1 Ta, edges with 6 Ta and 3 V, and corners with 6 Ta (Ta–As–Ta 138°) and 3 V. Through its 3 C and 3 As, Ta2 shares a face with 1 Ta, edges with 9 Ta, and corners with 9 Ta (Ta–C/As–Ta 138 to 180°). Through its 3 C and 3 As, Ta3 shares a face with 1 V, edges with 9 Ta, and corners with 3 Ta (Ta–C–Ta 180°) and 6 V. Through its 3 C and 3 As, V shares a face with 1 Ta, edges with 3 Ta and 6 V, and corners with 9 Ta.", "No lower state came from starting with parallel or opposed spins."]}, "run_times": {"relaxation_and_ground_state": ["The learned potential PET-OMat, first guess at the structure, which DFT may not use (8 atoms): 9 s on 4 vCPUs (AMD EPYC).", "r²SCAN single point, 8 runs (8 atoms): from 8 s (324 k-points, light settings) to 18 s (972 k-points) on 4 vCPUs (AMD EPYC), summing to 99 s.", "r²SCAN single point, 3 runs (16 atoms, spin-polarised, light settings): from 14 s (216 k-points) to 32 s (288 k-points) on 16 vCPUs (AMD EPYC), summing to 70 s.", "r²SCAN relaxation (8 atoms, 450 k-points, 6 steps): 10 s on 16 vCPUs (AMD EPYC).", "r²SCAN single point with band energies (8 atoms, 576 k-points, bands at 230 k-points): 11 s on 16 vCPUs (AMD EPYC).", "r²SCAN single point with density of states (8 atoms, 225 k-points, 1,800-point k-mesh for the density of states): 20 s on 4 vCPUs (AMD EPYC).", "r²SCAN+SOC single point with density of states (8 atoms, 225 k-points, 1,800-point k-mesh for the density of states): 21 s on 16 vCPUs (AMD EPYC).", "Together these used 38 vCPU-minutes."]}}